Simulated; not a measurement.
{"formula": "ZrMnIr2", "space_group": "P4/mmm", "property": "electric field gradients and quadrupole couplings", "method": {"name": "r²SCAN", "program": "dft", "known_error": "These runs use the DFT code's usual PAW data, as the ground state did."}, "notes": ["The gradients are for atoms at rest. Vzz is the tensor's principal value of largest size. A coupling is the size of eQVzz/h, for the isotope's tabulated quadrupole moment Q (Stone, IAEA, INDC(NDS)-0833, 2021).", "Spin–orbit coupling is left out, which can move the gradients at and beside Ir. In our tests it moved some heavy elements' by next to nothing, and Bi's in Bi₂Se₃ by over half.", "The remaining notes are on the crystal's structure and ground state.", "r²SCAN can give a metal moments that are too large, or that the real one lacks, and can choose the wrong order."], "caution": "Some of these results are doubtful; see the notes after them.", "structure": {"cell": {"a": 4.192, "c": 3.596}, "sites": [["Zr", "1a", 0, 0, 0], ["Mn", "1c", 0.5, 0.5, 0], ["Ir", "2e", 0, 0.5, 0.5]], "relaxed_in": "r²SCAN", "starting_structure": "a calculated one from the Alexandria database"}, "values": {"sites": {"Zr": {"Vzz_1e21_V_per_m2": -2.77, "asymmetry": 0.11, "isotope": "91Zr", "quadrupole_coupling_size_MHz": 11.8, "highest_NQR_line_MHz": 3.52}, "Mn": {"Vzz_1e21_V_per_m2": -0.96, "asymmetry": 0.65, "isotope": "55Mn", "quadrupole_coupling_size_MHz": 7.65, "highest_NQR_line_MHz": 2.15}, "Ir": {"Vzz_1e21_V_per_m2": 13.8, "asymmetry": 0.85, "Vzz_axis": "along c", "isotope": "191Ir", "quadrupole_coupling_size_MHz": 272, "highest_NQR_line_MHz": 151}}}, "ground_state": {"method": "r²SCAN", "program": "dft", "energy_above_hull_meV_per_atom": 0, "magnetic_order": "antiferromagnetic"}, "notes_on_the_results": {"notes": ["By Löwdin's projections in the DFT code, Ir's d orbitals hold 8.11 electrons, and dxy + dx²−y² − (dxz + dyz)/2 − dz² is −0.09, with z along the axis of Vzz. These counts move charge from anions to cations, so they compare only between sites with like neighbours, and to about 0.03 electron. A positive imbalance makes Vzz more positive, but uneven p orbitals, which aren't counted, often outweigh it.", "The gradient at Ir is less sure than the known error says.", "At Zr and Mn, a coarser mesh of k-points may change the gradient by up to a quarter, or by 0.04 × 10²¹ V/m² where it is small.", "The gradients are those of the magnetic state, whose order, uneven filling of the orbitals or slight distortion can give a site a gradient or an asymmetry that the structure's symmetry forbids. Where it makes a site's atoms differ, the largest is given. Vzz runs from +12.1 to +13.8 at Ir. An NQR line leaves out the hyperfine field of that order, which would split it.", "Where the asymmetry is near 1, Vzz's sign and axis say little."]}, "run_times": {"this_property": ["r²SCAN single point with electric field gradients, 3 runs (8 atoms, 3,094 k-points, spin-polarised): 57 s to 2.4 min each on 16 vCPUs (Intel Xeon), summing to 4.4 min.", "r²SCAN search for the lowest filling of the orbitals with electric field gradients (8 atoms, 3,094 k-points, spin-polarised): 85 s on 16 vCPUs (Intel Xeon).", "r²SCAN single point with electric field gradients on a coarser k-mesh as a check, 3 runs (8 atoms, 1,430 k-points, spin-polarised): 43 to 83 s each on 16 vCPUs (Intel Xeon), summing to 3.2 min.", "r²SCAN search for the lowest filling of the orbitals with electric field gradients on a coarser k-mesh as a check (8 atoms, 1,430 k-points, spin-polarised): 3.8 min on 16 vCPUs (Intel Xeon).", "r²SCAN single point (8 atoms, 700 k-points, spin-polarised): 40 s on 16 vCPUs (AMD EPYC).", "Together these used 3.6 vCPU-hours."]}}